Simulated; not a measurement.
{"series": "Core levels after adsorption of single atoms on α-cristobalite SiO₂(101) with 2.4 OSiMe₃ and 2.4 OH per nm²", "what_changes": "the element", "about": "These values are gathered from the members' own records, and the series may have further members that aren't given here. A pair of members is compared in the methods that have both. The methods disagree on it if two put it in opposite orders, each by more than any stated margin, and it's otherwise too close to tell if one is within that margin. Signs are counted likewise. A percentage is null where the mean size is within the margin. Agreement between methods doesn't show that they're right.", "quantities": [{"quantity": "shift from the substrate's own line, of a surface atom that the species has changed, in eV", "methods_and_checks": ["Plane-wave PAW DFT in VASP 6.6.1, as the difference of total energies with and without a core hole, corrected on a surface for the hole's periodic images. Each functional takes the same structure, which r²SCAN+rVV10 in our DFT code relaxed, mostly from a learned potential's proposal. Each element's binding energies are tied to one measured line, so the functionals' agreement on their size shows little, and it's their changes between members that test them. The runs have a frozen core, and on our test molecules r²SCAN's 2p shifts of Al, Si, P and S were on average 6 to 7% larger than all-electron PySCF's, by up to 0.6 eV, and some metals' were off by as large a share or more. A small shift whose initial- and final-state parts nearly cancel can be off by a larger one. A member with unlike atoms of an element gives the sort that its note names. Unless the quantity names an element, that atom can be of another element from one member to the next, as the one that binds comes first. Outside metals each face has its own zero, its vacuum level, so a change of binding energy between faces includes that of their potentials, and spectra wouldn't show it as it stands. Members can differ in their site and coverage, and their own records have the known errors."], "members": [{"member": "O", "note": "1s of surface O bonded to Si, and to O of the species; its own record has a doubt; its sort is unchecked against measurements. Its energy was slow to settle, probably as electrons drifted into a level that the hole pulls down, so every functional's value may include some or all of that transfer.", "HSE06": 1.16, "PBEsol": 0.97}, {"member": "S", "note": "1s of surface O bonded to 2 Si, and to S of the species; its sort is unchecked against measurements", "r²SCAN": 1.58, "HSE06": 1.54, "PBEsol": 1.6}]}]}